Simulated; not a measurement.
{"material": "amorphous SiO₂/largely crystalline HfO₂ with an oxide layer of 75% Nd and 25% In", "family": "dipole layers between amorphous silica and largely crystalline hafnia", "design": {"dopant": "In", "codopant": "Nd", "share": 75}, "added_cations_1e14_per_cm2": {"In": 1.81, "Nd": 5.44}, "method": "Learned potentials made this structure. NEP89 quenched the two films, and PET-MAD relaxed them, and then, with every mass set to 25 u, melted the middle of the stack at 5000 K, held it at 3200 K for 4.5 ps, cooled it to 1400 K in 9 ps and then to 100 K, and relaxed it. r²SCAN in our DFT code at 500 eV (PAW, Γ point, dipole correction) then relaxed it for up to 12 steps, towards 0.12 eV/Å. Atoms tagged 0 stayed where the potentials put them, and those tagged 2 moved as one body. The undoped stacks' and crystalline oxides' values were calculated beforehand in our DFT code, with the same PAW files. A threshold shift is the vacuum step of a blank, which is the same stack with a layer of HfO₂, less this stack's. The learned potential is poor for open 4f shells, so it melted La in place of Nd, and only the DFT relaxation tells the two apart. There Nd is trivalent, with its 4f electrons held in the core, so their levels are left out of the gap.", "check_against_measurements": "This method missed its check: for six elements, differences between mean shifts were 0.32 V off, where 0.25 was allowed and predicting no change gives 0.44. That supports a large change's direction, and not its size. The other quantities are unchecked. No measured shift was compared for In. No measured shift was compared for Nd.", "limits": "There is no silicon channel, gate metal or fixed charge, and the layer was put at the interface by hand. The potentials have no explicit long-range electrostatics. PET-MAD's energies favour large dipoles more than r²SCAN's do, so it probably exaggerates differences between layers. The slab's free faces can set its gap. The melt's height is fixed by an assumed volume for each oxide, which the added thickness mostly repeats.", "note": "This is one small glass. Its step scatters from glass to glass by 0.6 to 1.2 V, depending on the layer, so only the mean of many is a prediction. A state's shares are as our DFT code divides it among the atoms, and another division would give other shares.", "caution": "Some of these results are doubtful; see the notes after them.", "zero_of_the_shifts": "The blank only adds HfO₂ to HfO₂, which should shift nothing, yet its vacuum step lies 0.26 ± 0.05 V from that of the stack with no layer, for an unknown cause. So the zero of these shifts is unsure by about that much, and those from the blank were mostly more negative than the measured ones.", "threshold_shift_of_all_cells_V": {"mean": -0.506, "standard_error": 0.07, "cells": 128, "mean_from_the_stack_with_no_layer": -0.242}, "r2SCAN": {"vacuum_step_hafnia_less_silica_eV": -1.142, "slab_gap_eV": 3.937, "highest_filled_state_shares": {"O": 0.96, "Si": 0.01, "Hf": 0.02, "Nd": 0.01, "In": 0.01}, "lowest_empty_state_shares": {"O": 0.4, "Si": 0.0, "Hf": 0.57, "Nd": 0.02, "In": 0.0}, "threshold_shift_V": 0.135, "largest_force_left_eV_per_angstrom": 0.078, "dopants": {"In": {"effective_coordination_number": 4.76, "oxygen_bond_angstrom": 2.105, "share_of_its_oxygens_on_Si": 0.56, "share_of_its_oxygens_on_Hf": 0.56}, "Nd": {"effective_coordination_number": 5.48, "oxygen_bond_angstrom": 2.392, "share_of_its_oxygens_on_Si": 0.27, "share_of_its_oxygens_on_Hf": 0.77}}, "Si_O_Si_bridges": 42, "oxygens_on_one_Si": 12, "O_O_bonds": 0}, "structure_from_the_learned_potentials": {"cell_angstrom": [10.5, 10.5, 29.0], "elements": "O Si O Si O O O O O O Si O Si O O O O Si O Si O O O Si O O Si O O O O Si Si Si O O Si O Si O O O O O O O Si Si Si O Si O Si Si O Si O O O O Si O Si Si O O O O O O Si O O Hf O O Hf Hf Hf Hf O Hf O O Hf O Hf Hf Hf Hf O Hf O O O Hf O O Hf Hf O O O O O O O O O O O Hf Hf O O O O O Hf O Hf Hf O Hf Hf O O O Hf O O O O O O O Hf O O O O O O O O O Nd O O O O O O In Nd O Nd In Nd O O Nd Nd O", "tags": "01110011101001001010010001100110000011100011000111010000011110111111101121121222211212222111122112211222212212121121222121121112222112111112121111111111111111111111", "positions_angstrom": [[3.092, 1.121, 7.394], [9.945, 6.883, 14.143], [5.48, 5.695, 9.308], [6.363, 8.258, 10.73], [2.183, 6.984, 5.603], [3.866, 6.94, 7.643], [1.659, 2.271, 9.395], [10.24, 8.469, 9.441], [0.218, 9.915, 11.527], [9.058, 6.115, 8.312], [0.941, 9.195, 10.278], [5.565, 9.463, 7.235], [1.804, 0.98, 8.359], [0.005, 6.136, 10.399], [3.583, 2.873, 5.58], [0.832, 9.074, 6.241], [9.649, 2.624, 10.092], [8.568, 6.41, 6.802], [1.802, 10.183, 9.316], [7.041, 9.083, 7.797], [3.903, 4.361, 7.877], [3.588, 4.705, 14.572], [1.005, 6.893, 7.914], [4.42, 4.039, 6.363], [9.868, 6.897, 5.912], [4.735, 8.105, 10.79], [6.698, 0.763, 11.357], [9.535, 0.22, 5.233], [8.294, 2.97, 7.862], [1.043, 1.764, 11.926], [7.042, 6.794, 10.997], [8.001, 0.454, 5.766], [0.483, 0.132, 5.968], [3.167, 1.306, 5.789], [6.786, 10.088, 5.028], [8.024, 4.979, 6.179], [7.416, 1.43, 14.196], [9.017, 4.669, 12.165], [10.401, 5.289, 11.758], [7.524, 7.674, 7.043], [7.779, 2.079, 5.587], [0.487, 0.898, 7.415], [6.93, 8.85, 9.35], [1.029, 4.114, 11.314], [7.997, 10.326, 7.295], [5.934, 3.531, 6.569], [3.774, 6.914, 5.999], [8.148, 2.794, 9.489], [0.911, 0.339, 12.692], [2.057, 8.183, 10.855], [7.532, 3.424, 6.511], [0.226, 0.363, 14.144], [3.947, 5.738, 8.75], [5.308, 9.598, 5.638], [4.627, 8.132, 5.287], [0.841, 7.464, 6.39], [4.285, 0.281, 5.221], [7.326, 1.443, 9.991], [5.13, 1.035, 11.483], [9.146, 5.806, 15.055], [0.653, 2.649, 10.632], [4.343, 5.45, 5.535], [10.302, 6.888, 9.029], [6.44, 5.291, 10.553], [7.462, 4.167, 9.99], [2.372, 10.151, 13.033], [7.557, 1.432, 12.561], [3.098, 5.983, 10.102], [0.442, 6.211, 12.999], [1.712, 0.873, 5.156], [3.352, 7.3, 11.14], [5.682, 4.643, 11.823], [3.813, 3.15, 21.965], [6.978, 8.691, 14.064], [3.722, 3.063, 17.506], [9.014, 8.396, 23.92], [1.52, 9.032, 18.767], [10.31, 3.145, 23.548], [2.399, 8.398, 22.447], [5.062, 3.146, 23.55], [6.534, 10.146, 22.158], [6.291, 5.343, 17.415], [8.502, 10.383, 17.878], [9.063, 6.645, 21.962], [9.085, 10.11, 19.772], [9.013, 1.398, 23.92], [10.31, 6.645, 23.548], [10.312, 10.145, 23.549], [7.647, 1.396, 22.444], [0.583, 3.379, 19.458], [2.459, 8.325, 20.413], [3.939, 3.49, 19.515], [5.497, 2.291, 19.717], [9.062, 10.145, 21.963], [3.764, 8.399, 23.923], [4.379, 2.956, 15.447], [3.34, 10.327, 18.564], [3.764, 4.902, 23.924], [2.398, 4.899, 22.448], [3.686, 6.851, 19.607], [3.492, 1.023, 15.952], [0.955, 4.896, 23.97], [3.764, 1.399, 23.923], [9.014, 4.897, 23.921], [1.285, 6.648, 22.159], [4.991, 5.208, 18.976], [9.064, 3.146, 21.962], [6.207, 8.395, 23.968], [6.062, 6.825, 13.856], [6.536, 3.145, 22.159], [3.486, 2.411, 13.654], [5.062, 10.145, 23.549], [2.416, 1.345, 17.588], [7.604, 1.026, 20.36], [6.206, 1.396, 23.971], [10.383, 5.206, 19.48], [1.285, 3.146, 22.161], [1.285, 10.148, 22.16], [7.648, 4.896, 22.445], [1.18, 10.174, 16.968], [2.397, 1.397, 22.448], [8.936, 6.542, 19.756], [10.124, 8.137, 18.893], [7.647, 8.396, 22.445], [4.219, 6.594, 14.579], [7.339, 3.506, 17.828], [9.377, 2.452, 19.231], [3.813, 10.147, 21.964], [5.061, 6.645, 23.548], [6.534, 6.645, 22.158], [3.814, 6.649, 21.964], [5.108, 8.196, 19.223], [0.841, 2.738, 17.561], [0.956, 8.396, 23.972], [4.994, 6.602, 16.498], [5.946, 4.259, 15.741], [7.461, 3.027, 19.698], [7.691, 4.929, 20.345], [2.625, 4.927, 20.237], [0.956, 1.395, 23.972], [6.895, 8.403, 16.018], [6.206, 4.895, 23.97], [7.961, 8.436, 20.335], [2.682, 7.492, 18.044], [7.868, 0.0, 14.766], [5.157, 9.474, 14.2], [7.469, 4.759, 13.823], [0.479, 0.071, 19.587], [5.852, 1.792, 14.546], [7.901, 6.464, 18.003], [8.319, 2.622, 14.817], [3.428, 6.604, 12.581], [2.354, 2.205, 19.695], [4.255, 0.535, 13.311], [5.283, 10.323, 20.006], [0.288, 7.828, 15.172], [8.98, 8.282, 16.727], [1.583, 9.459, 14.999], [3.418, 4.102, 12.247], [3.133, 8.122, 15.256], [6.844, 9.533, 11.706], [9.228, 1.854, 16.805], [4.667, 8.942, 16.761], [8.767, 7.838, 13.546]]}, "structure_after_r2SCAN": {"cell_angstrom": [10.5, 10.5, 29.0], "elements": "O Si O Si O O O O O O Si O Si O O O O Si O Si O O O Si O O Si O O O O Si Si Si O O Si O Si O O O O O O O Si Si Si O Si O Si Si O Si O O O O Si O Si Si O O O O O O Si O O Hf O O Hf Hf Hf Hf O Hf O O Hf O Hf Hf Hf Hf O Hf O O O Hf O O Hf Hf O O O O O O O O O O O Hf Hf O O O O O Hf O Hf Hf O Hf Hf O O O Hf O O O O O O O Hf O O O O O O O O O Nd O O O O O O In Nd O Nd In Nd O O Nd Nd O", "tags": "01110011101001001010010001100110000011100011000111010000011110111111101121121222211212222111122112211222212212121121222121121112222112111112121111111111111111111111", "positions_angstrom": [[3.092, 1.121, 7.394], [10.022, 6.915, 14.068], [5.491, 5.678, 9.284], [6.429, 8.226, 10.729], [2.183, 6.984, 5.603], [3.866, 6.94, 7.643], [1.69, 2.262, 9.391], [10.253, 8.452, 9.478], [0.29, 9.889, 11.57], [9.058, 6.115, 8.312], [0.971, 9.183, 10.293], [5.565, 9.463, 7.235], [1.804, 0.98, 8.359], [0.086, 6.091, 10.361], [3.583, 2.873, 5.58], [0.832, 9.074, 6.241], [9.703, 2.653, 10.075], [8.568, 6.41, 6.802], [1.796, 10.175, 9.307], [7.041, 9.083, 7.797], [3.903, 4.361, 7.877], [3.814, 4.752, 14.524], [1.005, 6.893, 7.914], [4.42, 4.039, 6.363], [9.868, 6.897, 5.912], [4.799, 8.092, 10.786], [6.827, 0.713, 11.316], [9.535, 0.22, 5.233], [8.294, 2.97, 7.862], [1.053, 1.755, 11.933], [7.102, 6.752, 10.938], [8.001, 0.454, 5.766], [0.483, 0.132, 5.968], [3.167, 1.306, 5.789], [6.786, 10.088, 5.028], [8.024, 4.979, 6.179], [7.657, 1.486, 14.08], [9.108, 4.63, 12.093], [10.491, 5.262, 11.726], [7.524, 7.674, 7.043], [7.779, 2.079, 5.587], [0.487, 0.898, 7.415], [6.948, 8.839, 9.343], [1.137, 4.096, 11.315], [7.997, 10.326, 7.295], [5.934, 3.531, 6.569], [3.774, 6.914, 5.999], [8.19, 2.77, 9.482], [1.008, 0.332, 12.705], [2.11, 8.178, 10.843], [7.532, 3.424, 6.511], [0.388, 0.337, 14.192], [3.947, 5.738, 8.75], [5.308, 9.598, 5.638], [4.627, 8.132, 5.287], [0.841, 7.464, 6.39], [4.285, 0.281, 5.221], [7.41, 1.386, 9.926], [5.27, 0.978, 11.475], [9.109, 5.894, 14.94], [0.701, 2.642, 10.637], [4.343, 5.45, 5.535], [10.308, 6.882, 9.031], [6.454, 5.268, 10.521], [7.459, 4.118, 9.991], [2.501, 10.18, 12.986], [7.782, 1.376, 12.448], [3.136, 5.974, 10.123], [0.525, 6.172, 12.973], [1.712, 0.873, 5.156], [3.409, 7.309, 11.136], [5.7, 4.655, 11.817], [4.351, 3.182, 21.799], [7.186, 8.753, 14.015], [4.066, 3.094, 17.38], [9.551, 8.428, 23.754], [1.961, 9.002, 18.643], [10.848, 3.177, 23.382], [2.937, 8.43, 22.281], [5.6, 3.178, 23.383], [7.072, 10.178, 21.991], [6.706, 5.417, 17.227], [9.011, 10.452, 17.7], [9.6, 6.677, 21.796], [9.577, 10.164, 19.607], [9.551, 1.43, 23.753], [10.848, 6.677, 23.381], [10.849, 10.176, 23.382], [8.185, 1.428, 22.278], [0.984, 3.375, 19.25], [2.97, 8.34, 20.26], [4.38, 3.5, 19.359], [5.93, 2.263, 19.521], [9.6, 10.176, 21.796], [4.302, 8.43, 23.757], [4.641, 3.007, 15.338], [3.856, 10.363, 18.46], [4.302, 4.934, 23.758], [2.936, 4.931, 22.282], [4.205, 6.876, 19.45], [3.905, 1.029, 15.847], [1.492, 4.928, 23.804], [4.302, 1.431, 23.756], [9.552, 4.929, 23.754], [1.823, 6.68, 21.993], [5.493, 5.193, 18.824], [9.602, 3.178, 21.795], [6.745, 8.427, 23.802], [6.29, 6.877, 13.75], [7.073, 3.177, 21.993], [3.626, 2.458, 13.604], [5.599, 10.177, 23.383], [2.822, 1.314, 17.488], [8.073, 1.051, 20.189], [6.744, 1.427, 23.804], [10.85, 5.224, 19.262], [1.822, 3.178, 21.994], [1.823, 10.18, 21.994], [8.186, 4.928, 22.278], [1.69, 10.115, 16.866], [2.935, 1.429, 22.282], [9.405, 6.554, 19.59], [10.571, 8.169, 18.73], [8.185, 8.428, 22.278], [4.475, 6.621, 14.528], [7.788, 3.539, 17.637], [9.777, 2.469, 19.041], [4.351, 10.179, 21.798], [5.599, 6.677, 23.382], [7.072, 6.677, 21.991], [4.351, 6.68, 21.798], [5.606, 8.23, 19.036], [1.214, 2.682, 17.366], [1.494, 8.428, 23.806], [5.32, 6.627, 16.402], [6.227, 4.284, 15.636], [7.87, 3.056, 19.508], [8.186, 4.942, 20.185], [3.149, 4.981, 20.096], [1.494, 1.427, 23.806], [7.142, 8.458, 15.97], [6.744, 4.926, 23.804], [8.451, 8.486, 20.169], [3.157, 7.508, 17.913], [8.043, 0.078, 14.731], [5.348, 9.496, 14.184], [7.552, 4.74, 13.693], [0.981, 0.098, 19.449], [6.099, 1.926, 14.348], [8.333, 6.516, 17.88], [8.581, 2.684, 14.651], [3.509, 6.628, 12.583], [2.762, 2.252, 19.544], [4.398, 0.571, 13.325], [5.797, 10.325, 19.882], [0.425, 7.775, 15.138], [9.228, 8.34, 16.674], [1.777, 9.354, 14.904], [3.447, 4.207, 12.284], [3.349, 8.091, 15.192], [6.964, 9.485, 11.69], [9.562, 1.934, 16.617], [4.916, 8.966, 16.653], [8.986, 7.975, 13.422]]}, "notes_on_the_results": {"known_limit": "Where our DFT code holds a lanthanide's 4f shell in the core, it uses pslibrary's PAW files with an added f projector. That projector was set by agreement with VASP, so a repeat in VASP isn't wholly independent. "}, "run_times": ["melt and quench of 2 cells with the learned potential PET-MAD, 64 runs (164 atoms): 2,383 to 6,488 s each on 4 vCPUs (AMD EPYC, Intel Xeon).", "r²SCAN relaxation in our DFT code, 128 runs (164 atoms): 178 to 1,226 s each on 16 vCPUs (AMD EPYC, Intel Xeon).", "HSE06 single point in our DFT code, 4 runs (164 atoms): 500 to 1,017 s each on 16 vCPUs (AMD EPYC, Intel Xeon)."]}